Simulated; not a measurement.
{"formula": "Cr2TiS4", "space_group": "C2/m", "property": "Raman spectrum", "method": {"name": "harmonic modes at Γ, from force constants by displacements in r²SCAN", "program": "The DFT code, with our own scripts for the modes and their symmetries", "known_error": "In our tests on 8 metals, half of 23 measured Raman lines were met within 2.1%, but three were 13 to 15% off."}, "notes": ["Only a few kinds of bond are examined in naming a mode's motion, so it may also stretch others.", "The lines' areas aren't calculated.", "Scattering by magnons is left out.", "The k-points can move a metal's low modes far: in our tests a denser mesh raised one by half in one metal, and made a large imaginary one real in another.", "The remaining notes are on the crystal's structure and ground state.", "r²SCAN can give a metal moments that are too large, or that the real one lacks, and can choose the wrong order."], "caution": "Some of these results are doubtful; see the notes after them.", "structure": {"cell": {"a": 13.012, "b": 3.469, "c": 6.141, "beta": 117.68}, "sites": [["Cr", "4i", 0.2639, 0, 0.2781], ["Ti", "2a", 0, 0, 0], ["S", "4i", 0.1292, 0, 0.4477], ["S", "4i", 0.3649, 0, 0.0245]], "relaxed_in": "r²SCAN", "starting_structure": "a calculated one from the Materials Project"}, "values": {"lines_allowed_by_symmetry": 9, "strongest_line_cm-1": null, "strongest_line_percent_of_area": null, "strongest_line_efficiency_1e-9_per_cm_per_sr": null, "total_efficiency_1e-9_per_cm_per_sr": null, "lines": [{"frequency_cm-1": 156, "symmetry": "Bg", "kinetic_energy_and_motion": "Cr 68%, S 32%"}, {"frequency_cm-1": 182, "symmetry": "Ag", "kinetic_energy_and_motion": "Cr 62%, S 38%"}, {"frequency_cm-1": 208, "symmetry": "Ag", "kinetic_energy_and_motion": "S 59%, Cr 41%"}, {"frequency_cm-1": 243, "symmetry": "Bg", "kinetic_energy_and_motion": "S 100%"}, {"frequency_cm-1": 252, "symmetry": "Ag", "kinetic_energy_and_motion": "S 63%, Cr 37%"}, {"frequency_cm-1": 281, "symmetry": "Ag", "kinetic_energy_and_motion": "S 76%, Cr 24%"}, {"frequency_cm-1": 315, "symmetry": "Bg", "kinetic_energy_and_motion": "S 68%, Cr 32%; stretches Cr–S"}, {"frequency_cm-1": 327, "symmetry": "Ag", "kinetic_energy_and_motion": "S 80%, Cr 20%; stretches Cr–S"}, {"frequency_cm-1": 350, "symmetry": "Ag", "kinetic_energy_and_motion": "S 84%, Cr 16%; stretches Cr–S"}], "optical_modes_by_where_symmetry_allows_them": {"Raman": "6Ag + 3Bg", "infrared": "3Au + 6Bu"}}, "ground_state": {"method": "r²SCAN", "program": "dft", "energy_above_hull_meV_per_atom": 10, "magnetic_order": "ferromagnetic", "kind_of_order_is_decided_in_this_method": false}, "notes_on_the_results": {"notes": ["In r²SCAN the crystal has no gap, so any laser would be in resonance.", "A separate calculation of its harmonic spectrum, by frozen waves, found no imaginary mode at its own wavevectors.", "The remaining notes are on the crystal's structure and ground state.", "The magnetic order is undecided, since the lowest states are too close to rank with confidence.", "The gap depends on the order: in r²SCAN and on the same k-points, another state, with opposed spins and no net moment, has a gap of 0.24 eV.", "A non-collinear magnetic order, of which none was calculated, is likely to be lower.", "The ground state's bands, in r²SCAN, touch or overlap only slightly, and that functional can close a real gap."]}, "run_times": {"this_property": ["r²SCAN finite-difference Γ-point phonons with their ground state (7 atoms, 768 k-points, spin-polarised): 7.8 min on 16 vCPUs (AMD EPYC)."]}}